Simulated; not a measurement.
{"formula": "K2UGeO6", "space_group": "P4_2/m", "property": "large polarons", "method": {"name": "r²SCAN, by Fröhlich's model and Feynman's solution of it, from the band masses, the Born charges and the vibrations at Γ", "program": "dft", "known_error": "In our tests on six simple semiconductors and halides, the electrons' coupling lay within 20% of the value that follows from measurements in five (listed by Devreese, arXiv:cond-mat/0004497) and was half of it in CuCl (whose measured phonon we took from memory), and holes, edges of d or f bands and compounds of Pb, Bi or Po weren't tested."}, "notes": ["Spin–orbit coupling is left out. Where an edge is made of the levels of U, other than s levels, it can change that carrier's mass severalfold, and the other values change with the mass.", "Masses are in electron masses, at the polar phonons' energy from each band edge, and α is the Fröhlich coupling. The model leaves out short-range forces, which can trap a carrier whatever its α.", "The remaining notes are on the crystal's structure and ground state.", "Where empty 5f levels set the gap, that in r²SCAN can be far narrower than a hybrid functional's, and we haven't tested it against measurement.", "With spin–orbit coupling a gap in r²SCAN is usually too narrow, so it needn't be nearer the real one than the gap without."], "structure": {"cell": {"a": 5.772, "c": 9.747}, "sites": [["K", "2c", 0, 0.5, 0], ["K", "2e", 0, 0, 0.25], ["U", "2d", 0, 0.5, 0.5], ["Ge", "2f", 0.5, 0.5, 0.25], ["O", "4j", 0.2056, 0.1197, 0], ["O", "8k", 0.2657, 0.3852, 0.3447]], "relaxed_in": "r²SCAN", "starting_structure": "a calculated one from the Open Quantum Materials Database"}, "values": {"electron_frohlich_coupling": null, "electron_polaron_binding_meV": null, "electron_polaron_mass_m_e": null, "hole_frohlich_coupling": 10.3, "hole_polaron_binding_meV": null, "hole_polaron_mass_m_e": null, "mean_longitudinal_polar_phonon_meV": 35}, "ground_state": {"method": "r²SCAN", "program": "dft", "energy_above_hull_meV_per_atom": 0, "magnetic_order": "none"}, "notes_on_the_results": {"notes": ["ε∞ is 3.26 and ε₀ is 16.0, and 1/ε∞ − 1/ε₀, as a mean over directions, is 0.238. The longitudinal polar modes that screen most lie between 6 and 107 meV. One mean stands for them only roughly.", "Electrons, at M: their bands are flat in some direction, so they have no mass, and the model doesn't apply.", "Holes, at Z: the conductivity mass is 3.6, and α uses ⟨√m⟩² = 3.6, over 2 bands. Summed over the polar modes, α is 10.29, and with a mean phonon of 35 meV the length √(ħ/2mω) is 5.5 Å. The polaron is bound by 491 meV, and its mass is 490. The bands' mixing, which is left out, would make the polaron heavier. The polaron's binding and mass count as no value, since so strongly coupled a carrier may well trap itself and hop, which a large polaron's model doesn't describe."]}, "run_times": {"this_property": ["r²SCAN DFPT Γ-point phonons, permittivity and Born charges with their ground state (20 atoms, 75 k-points, 144-point k-mesh for the field's response in a reduced basis): 15 min on 16 vCPUs (AMD EPYC).", "r²SCAN single point with band energies, 2 runs (20 atoms, 36 k-points, bands at 49 k-points): 10 s each on 16 vCPUs (AMD EPYC).", "Together these used 4.2 vCPU-hours."]}}